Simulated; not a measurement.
{"property": "how strain changes a point defect's energies", "host": "B2 NiAl", "formula": "NiAl", "defect": "Mn on a site of Ni", "symbol": "Mn_Ni", "method": "Plane-wave PAW DFT, in a supercell of 128 sites with 6×6×6 k-points, Methfessel–Paxton smearing of 0.2 eV and the defect's own symmetry, at 0 K and without vibrations, dispersion or spin–orbit coupling. It started on that site and was rattled and relaxed, and no other site was searched. PBEsol relaxed the atoms to 0.005 eV/Å without strain, and to 0.01 at each strain of the series. r²SCAN and RPBE each moved the atoms again, without strain. Each method has its own lattice and elastic constants, and its cutoff's middle is 390 eV in PBEsol, 570 eV in r²SCAN and 390 eV in RPBE. Each relaxed cell was searched for lower electronic states of that symmetry. A strained one starts from the unstrained structure and magnetic order, so another form may come lower under strain. Dipoles come from the stress less the perfect supercell's, averaged over the defect's own symmetry.", "known_error": "On about 4×4×4 k-points the main method (PBEsol, or RPBE in Fe, Co and Ni) missed 63 measured volumes of solutes and vacancies in elemental metals by just over 25% of their mean size on average, with every clear sign right, which narrowly fails a mark that was set beforehand. It was worst in iron and for both vacancies that were checked, whose contractions came out about twice the measured ones. No compound was checked. The series' departures from straight lines depend on the k-mesh, and are unsure.", "definitions": "Strain and stress are positive in tension. The conventional cell's a lies along x and its b in the plane of x and y, and tensors are listed as xx, yy, zz, yz, xz and xy. The elastic dipole is minus the formation energy's slope in the strain, with the atoms' chemical potentials fixed. The relaxation volume is that energy's slope in the pressure, where 1 Å³ is 6.24 meV/GPa. It's the crystal's change of volume at a fixed number of sites. An atom's listed neighbours are only its nearest, and may leave out bonds that are over about a tenth longer. Under biaxial strain the crystal is a film on the named plane with a free face, and under uniaxial stress a bar along the named direction with free sides, both by linear elasticity.", "notes": [], "host_crystal": {"space_group": "Pm-3m", "a_b_c_Å": {"PBEsol": [2.862, 2.862, 2.862], "r²SCAN": [2.864, 2.864, 2.864], "RPBE": [2.916, 2.916, 2.916]}, "volume_per_atom_Å3": {"PBEsol": 11.72, "r²SCAN": 11.74, "RPBE": 12.4}, "bulk_modulus_GPa": {"PBEsol": 173, "r²SCAN": 176, "RPBE": 149}, "elastic_constants_in_PBEsol_GPa": {"C11": 225, "C12": 147, "C44": 128}}, "structure_in_PBEsol": {"point_group_within_0.04_Å": "m-3m", "in_words": "One Mn has 8 Al at 2.47 Å, and lies on a site of Ni, which in the perfect crystal has 8 neighbours at a mean 2.48 Å.", "nearest_atoms_Å": ["Mn 0.00 0.00 0.00", "Al 1.43 1.43 1.43", "Al -1.43 1.43 1.43", "Al -1.43 -1.43 1.43", "Al 1.43 1.43 -1.43", "Al -1.43 1.43 -1.43", "Al 1.43 -1.43 1.43", "Al -1.43 -1.43 -1.43", "Al 1.43 -1.43 -1.43"]}, "change_in_the_cell's_moment_μB": {"PBEsol": 0.0, "r²SCAN": 3.8, "RPBE": 1.1}, "guest's_moment_μB": {"PBEsol": 0.0, "r²SCAN": 3.2, "RPBE": 0.7}, "Bader_charges_and_volumes_in_PBEsol": "Mn -1.85 e and 18.0 Å³; the perfect host's Al +1.74 e and 6.2 Å³; the perfect host's Ni -1.74 e and 17.2 Å³", "elastic_dipole_eV": {"PBEsol": [0.6, 0.6, 0.6, 0.0, 0.0, 0.0], "r²SCAN": [5.3, 5.3, 5.3, 0.0, 0.0, 0.0], "RPBE": [0.7, 0.7, 0.7, 0.0, 0.0, 0.0]}, "relaxation_volume_Å3": {"PBEsol": 0.6, "r²SCAN": 4.8, "RPBE": 0.8}, "slopes_of_the_formation_energy": {"meV_per_%_of_biaxial_strain": {"(0 0 1)": {"PBEsol": -4, "r²SCAN": -38, "RPBE": -5}}, "meV_per_%_of_strain_under_uniaxial_stress": {"[1 0 0]": {"PBEsol": -1, "r²SCAN": -12, "RPBE": -1}}}, "agreement_of_the_methods": "Each of the defect's volumes and slopes has 3 methods. Of the 3 that aren't close to zero, they agree on every sign, and their range is a median 89% of the largest size.", "series_in_PBEsol": {"hydrostatic_pressure": {"volume_change_%": [-1.5, 0.0, 1.5], "pressure_GPa": [2.68, 0.0, -2.5], "defect": {"change_in_formation_energy_meV": [9, 0, -9], "mean_distance_from_Mn_to_its_8_nearest_Al_Å": [2.457, 2.469, 2.481]}}, "biaxial_strain_on_(0 0 1)": {"strain_%": [-2.0, -1.0, 0.0, 1.0, 2.0], "stress_GPa": [-3.42, -1.75, 0.0, 1.86, 3.87], "volume_change_per_unit_strain": 0.69, "defect": {"change_in_formation_energy_meV": [-9, 0, 0, -11, -37], "mean_distance_from_Mn_to_its_8_nearest_Al_Å": [2.458, 2.464, 2.469, 2.474, 2.48]}}, "uniaxial_stress_along_[1 0 0]": {"strain_%": [-1.0, 0.0, 1.0], "stress_GPa": [-1.16, 0.0, 1.02], "volume_change_per_unit_strain": 0.21, "defect": {"change_in_formation_energy_meV": [-1, 0, -3], "mean_distance_from_Mn_to_its_8_nearest_Al_Å": [2.467, 2.469, 2.471]}}}, "run_times": ["PBEsol relaxation, in the DFT code (128 atoms): 42 s on 32 vCPUs (AMD EPYC).", "PBEsol relaxation and search for lower states of the perfect supercell, in the DFT code (128 atoms): 56 s on 32 vCPUs (AMD EPYC).", "PBEsol relaxation and search for lower states, in the DFT code (128 atoms): 122 s on 32 vCPUs (AMD EPYC).", "PBEsol relaxations and searches for lower states under strain of the perfect supercell, in the DFT code, 3 runs (128 atoms): 116 to 393 s each on 32 vCPUs (AMD EPYC).", "PBEsol relaxations and searches for lower states under strain, in the DFT code, 3 runs (128 atoms): 295 to 1,181 s each on 32 vCPUs (AMD EPYC).", "r²SCAN relaxation and search for lower states of the perfect supercell, in the DFT code (128 atoms): 123 s on 32 vCPUs (AMD EPYC).", "r²SCAN relaxation and search for lower states, in the DFT code (128 atoms): 280 s on 32 vCPUs (AMD EPYC).", "RPBE relaxation and search for lower states of the perfect supercell, in the DFT code (128 atoms): 76 s on 32 vCPUs (AMD EPYC).", "RPBE relaxation and search for lower states, in the DFT code (128 atoms): 151 s on 32 vCPUs (AMD EPYC)."]}